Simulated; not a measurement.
{"formula": "Cr2FeGe", "space_group": "Ama2", "property": "Bader charges", "method": {"name": "r²SCAN, with Bader's analysis of the density", "program": "our DFT code", "known_error": "In our tests on over 100 crystals, our DFT code's and VASP's mean charges of an element differed by 0.01 e in the median, and by about 0.3 e at most, in perchlorates, where our DFT code's match a calculation with all the electrons."}, "notes": ["Sites are numbered by element in the order of the structure's list, and are given only where an element's atoms differ by 0.05 e or more.", "A Bader charge is not an oxidation state: in a salt it's usually smaller, and in an alloy it also counts how the atoms share the space.", "Our own script averages the atoms' charges, and gives any maximum of the density on a bond between two like atoms of a non-metal or metalloid to those atoms.", "Electrons between the atoms, as in an electride, count as an atom's unless the density has a maximum there.", "The remaining notes are on the crystal's structure and ground state.", "r²SCAN puts the magnetic metals Cr, Fe and Co too low in energy beside many of their compounds, so one that has been made can seem unstable, most of all where that element is among its competing phases.", "r²SCAN can give a metal moments that are too large, or that the real one lacks, and can choose the wrong order.", "r²SCAN's large moments on Cr made several metals' volumes over 5% too large in our tests."], "caution": "The crystal's structure or ground state is in some doubt; see the notes after the results.", "values": {"mean_charges_e": {"Cr": 0.45, "Fe": 0.02, "Ge": -0.92}, "charges_of_unlike_sites_e": {"Cr1": 0.41, "Cr2": 0.49}, "mean_basin_volumes_Å3": {"Cr": 11.7, "Fe": 12.4, "Ge": 17.2}}, "structure": {"cell": {"a": 4.608, "b": 6.742, "c": 6.822}, "sites": [["Cr", "4a", 0, 0, 0], ["Cr", "4b", 0.25, 0.1208, 0.3722], ["Fe", "4b", 0.25, 0.3708, 0.1208], ["Ge", "4b", 0.25, 0.2427, 0.7445]], "relaxed_in": "r²SCAN", "starting_structure": "a guess, made by putting other elements into another crystal's structure, and relaxing or resizing it with learned potentials"}, "ground_state": {"method": "r²SCAN", "program": "our DFT code", "energy_above_hull_meV_per_atom": 123, "magnetic_order": "antiferromagnetic"}, "notes_on_the_results": {"notes": ["The remaining notes are on the crystal's structure and ground state.", "In its magnetic order, a distortion shifts atoms by up to 0.10 Å, which is averaged out in the structure that is given."]}, "run_times": {"this_property": ["Our DFT code, r²SCAN single point with Bader charges (8 atoms, 896 k-points, spin-polarised): 5.5 min on 16 vCPUs (Intel Xeon)."]}}